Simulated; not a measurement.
{"formula": "Ca2LaN", "space_group": "P4/nmm", "property": "relaxed structure and formation energy", "method": {"name": "r²SCAN+rVV10", "program": "dft"}, "notes": ["A learned potential took the relaxation's first steps, and DFT finished it. No distortion of lower symmetry was looked for, except any that an order of spins or orbitals brings, so the crystal may be unstable against one.", "The hull is built from a list of measured and predicted phases of these elements, in the same method. Most of those were relaxed by a learned potential and then loosely by DFT, which in a few left the potential's cell as it was.", "The states at the Fermi level are averaged over about 0.1 eV.", "A label such as Ca1 counts that element's sites, in the structure's order.", "The formation energy is relative to fcc Ca, double hcp La and N₂ molecules.", "Our list of phases has no other structure of this formula, so none was compared."], "caution": "Some of these results are doubtful; see the notes after them.", "values": {"formation_energy_eV_per_atom": -0.756, "energy_above_hull_meV_per_atom": 40, "cohesive_energy_eV_per_atom": 4.12, "band_gap_eV": 0.0, "states_at_fermi_level_per_eV_per_atom": 0.58, "unenhanced_sommerfeld_coefficient_mJ_per_K2_per_mol_of_atoms": 1.36, "density_g_per_cm3": 3.35, "volume_Å3_per_atom": 28.88, "magnetic_order": "ferromagnetic", "kind_of_order_is_decided_in_this_method": false, "net_moment_μB_per_formula_unit": 0.52, "dimensions_of_bonding": 3, "is_polar": false, "nearest_neighbours_Å": {"Ca–N": 2.43, "La–N": 2.45, "Ca–Ca": 3.81}, "neighbours": {"Ca1": "12 Ca (4 at 3.81, 4 at 3.91 and 4 at 3.94 Å) [cuboctahedron]", "Ca2": "1 N at 2.43 Å, 4 La at 3.67 Å and 8 Ca (4 at 3.81 and 4 at 3.91 Å)", "La": "5 N (1 at 2.45 and 4 at 2.69 Å), 8 La (4 at 3.60 and 4 at 3.81 Å) and 4 Ca at 3.67 Å", "N": "1 Ca at 2.43 Å and 5 La (1 at 2.45 and 4 at 2.69 Å) [NCaLa₅ octahedron]"}, "lowest_mixture_of_other_formulas": [{"formula": "LaN", "space_group": "I4mm", "share_of_atoms": 0.5, "formation_energy_eV_per_atom": -1.593, "structure_is_from": "our own calculations"}, {"formula": "Ca", "share_of_atoms": 0.5}], "energy_above_that_mixture_meV_per_atom": 40}, "structure": {"origin_choice": 2, "cell": {"a": 3.808, "c": 15.932}, "sites": [["Ca", "2c", 0.25, 0.25, 0.0904], ["Ca", "2c", 0.25, 0.25, 0.7317], ["La", "2c", 0.25, 0.25, 0.425], ["N", "2c", 0.25, 0.25, 0.5789]], "relaxed_in": "r²SCAN+rVV10", "before_relaxation": {"source": "a calculated one from the Alexandria database", "space_group": "P4/nmm", "origin_choice": 2, "cell": {"a": 3.828, "c": 15.881}, "sites": [["Ca", "2c", 0.25, 0.25, 0.0889], ["Ca", "2c", 0.25, 0.25, 0.7329], ["La", "2c", 0.25, 0.25, 0.425], ["N", "2c", 0.25, 0.25, 0.5786]]}}, "notes_on_the_results": {"notes": ["Through its 5 N, La shares edges with 8 La, and corners with 4 La (La–N–La 177°). That count leaves out Ca.", "The LaN in the mixture lies 10 meV per atom below a measured form, which is in space group Fm-3m (COD 1537959).", "The relaxed crystal is itself among the listed phases, one from Alexandria.", "The magnetic order is undecided, since a rougher run with opposed spins, which are slight within the atomic spheres, ended near or below parallel spins and wasn't followed up. DFT often gives a metal weak moments that the real one lacks, so this one's may not be real."], "on_the_method": {"known_error": "On compounds with a large volume per atom in our tests, it missed measured formation enthalpies by 0.06 eV per atom and volumes by 1.7% on average. Its competing phases and elements may have used any of our builds. Put on one zero, their energies agreed within 0.13 meV per atom in nine of ten, but about one magnetic run in fifty ended in another state."}}, "run_times": {"relaxation_and_ground_state": ["The learned potential PET-MAD, first guess at the structure, which DFT may not use (8 atoms): 11 s on 4 vCPUs (Intel Xeon).", "r²SCAN+rVV10 single point, 9 runs (8 atoms): from 11 s (243 k-points, light settings) to 27 s (256 k-points, spin-polarised, light settings) on 4 vCPUs (AMD EPYC), summing to 3.2 min.", "r²SCAN+rVV10 single point, 4 runs (spin-polarised): from 13 s (16 atoms, 100 k-points, light settings) to 33 s (16 atoms, 128 k-points, light settings) on 16 vCPUs (AMD EPYC), summing to 75 s.", "r²SCAN+rVV10 relaxation (8 atoms, 196 k-points, spin-polarised, 4 steps): 18 s on 16 vCPUs (AMD EPYC).", "r²SCAN+rVV10 single point with band energies (8 atoms, 392 k-points, bands at 111 k-points, spin-polarised): 28 s on 16 vCPUs (AMD EPYC).", "Together these used 46 vCPU-minutes."]}}